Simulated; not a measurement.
{"material": "amorphous Si₂Y₂O₇ on monolayer WSe₂", "family": "amorphous insulators on monolayer channels", "design": {"channel": "WSe2", "host": "Y", "guest": "Si", "share": 0.5, "nitrogen": 0}, "what": "one periodic stack of amorphous Si₂Y₂O₇ and monolayer WSe₂, with two interfaces", "formula": "W12Y24H8O88Se24Si24", "method": "A stack is periodic, with one perfect trigonal prismatic sheet of 12 formula units between the two faces of a film of the insulator. The film was melted and quenched alone by the learned potential PET-MAD, with every mass set to 25 u, and four hydrogens on each face, which extra anions balance (two H₂O in an oxide). Restraints kept it within 21 Å, the anions apart, and each hydrogen on an anion near its face. That potential, with D3's dispersion, laid the sheet on the film and set the stack's height. Then r²SCAN+rVV10 relaxed its atoms for up to about eight steps at Γ, and r²SCAN at one other k-point lined up the sheet and the film's middle by the potentials at their atoms. The insulator's edges are medians over 6 cells of the glass alone, which PET-MAD quenched and r²SCAN relaxed. They are from PBE0 with 1/ε∞ of exact exchange, in one snapshot of PET-MAD's zero-point and 300 K vibrations. The sheet is cut from the 2H crystal, as r²SCAN+rVV10 relaxes that. Its edges are the free sheet's in HSE06, each moved as spin–orbit coupling moves r²SCAN's. The code is our DFT code, but for the crystal, the spin–orbit shifts and the glass's ε∞, which are VASP's.", "check_against_measurements": {"summary": "This method failed its check, against 20 barriers for holes by photoemission on MoS₂ and WS₂ of one or more layers. A change of insulator was 1.31 eV off (root mean square), where 0.5 was allowed and predicting no change gives 1.28. The values were 1.0 eV off, and the worst, one each of TiO₂ and ZnO, 2.5 eV. Three changes of channel on silica were 0.95 eV off, against 0.57. Six conduction edges by internal photoemission were from 0.4 eV too low to 1.4 eV too high. These figures are from before hydrogen was tethered to the anions in the melt. The channel's gap, which the barrier for electrons subtracts, is unchecked, as are the density, the permittivity and the bonds.", "properties": {}}, "caveats": ["The barriers rest on the dipoles of the film's faces, which the potential and the assumed amount of hydrogen set, and the standard errors leave that out. The potential feels no long-range field, and nothing keeps a film unpolarised. So a stack's barriers are for the film's middle, between faces whose own can differ by 2 eV. An insulator that is grown on a sheet may meet it quite differently, and its screening of the sheet's gap isn't included.", "A stack has a gap if r²SCAN gives it over 0.3 eV at its one k-point. The others are averaged in, and the mean is unsound if they are the majority.", "By our own rule, a cell is partly crystallised if its cations' strongest Bragg peak is over half a perfect crystal's. Glassy ones have 0.15 to 0.4 of it, and some lie between.", "The hybrid's gaps of these glasses can miss those of real films by about 2 eV either way. Silica's is 9.9 eV against a measured 8.9 (Afanas'ev and Stesmans, 2000).", "The quick quench leaves defects in some films, such as molecules of water, or silicon with under four anions."], "against_photoemission": "This very pair wasn't compared. In the check's SiO₂ on multilayer WSe₂, the insulator's conduction edge over the channel's valence edge is 0.41 eV below one group's measured value. This design may miss by another amount.", "this_stack": {"electron_barrier_ev": 2.527, "hole_barrier_ev": 3.008, "r2scan_gap_at_one_k_point_ev": 2.307}, "mean_of_all_stacks": {"electron_barrier_ev": 1.952, "hole_barrier_ev": 3.581, "percent_with_a_gap": 100.0}, "partly_crystallised": false, "strongest_bragg_peak_of_the_cations": 0.187, "closest_pair_across_without_hydrogen": {"atoms": "Se–O", "angstrom": 3.0}, "hydrogens_on_no_anion": 0, "oxygens_with_two_or_more_hydrogens": 0, "silicons_with_under_four_anions": 0, "quench_ps": 14.7, "structure_from_learned_potential": {"lattice_angstrom": [[11.424, 0.0, 0.0], [-5.712, 9.894, 0.0], [0.0, 0.0, 27.984]], "sites_fractional": [["W", 0.1781, 0.6608, 0.0606], ["Se", 0.8432, 0.3271, 0.0007], ["Se", 0.8438, 0.3271, 0.1201], ["W", 0.344, 0.9942, 0.0611], ["Se", 0.0108, 0.6614, 0.0016], ["Se", 0.0113, 0.6591, 0.1198], ["W", 0.1768, 0.1607, 0.0607], ["Se", 0.8451, 0.8273, 0.0033], ["Se", 0.8444, 0.8282, 0.1211], ["W", 0.3429, 0.4935, 0.0609], ["Se", 0.0099, 0.1597, 0.0012], ["Se", 0.0109, 0.1619, 0.1203], ["W", 0.5101, 0.8286, 0.0613], ["Se", 0.1775, 0.4941, 0.001], ["Se", 0.1764, 0.4935, 0.12], ["W", 0.5099, 0.3267, 0.0609], ["Se", 0.1767, 0.9934, 0.0017], ["Se", 0.1779, 0.9951, 0.1207], ["W", 0.6777, 0.6616, 0.0618], ["Se", 0.344, 0.3272, 0.0012], ["Se", 0.3433, 0.3272, 0.12], ["W", 0.844, 0.9948, 0.0614], ["Se", 0.5116, 0.6623, 0.0028], ["Se", 0.5094, 0.6605, 0.1206], ["W", 0.6769, 0.1609, 0.0607], ["Se", 0.3445, 0.8282, 0.0013], ["Se", 0.3431, 0.8275, 0.1206], ["W", 0.8443, 0.4933, 0.0607], ["Se", 0.5102, 0.1604, 0.0015], ["Se", 0.5107, 0.1613, 0.1204], ["W", 0.0116, 0.8276, 0.0617], ["Se", 0.6775, 0.4956, 0.0023], ["Se", 0.6776, 0.4937, 0.1201], ["W", 0.0102, 0.3274, 0.0603], ["Se", 0.6775, 0.9938, 0.0016], ["Se", 0.677, 0.995, 0.1206], ["Si", 0.7808, 0.7206, 0.6166], ["Y", 0.1075, 0.4837, 0.603], ["Si", 0.5813, 0.1597, 0.4117], ["O", 0.4744, 0.7576, 0.4558], ["Si", 0.9683, 0.2332, 0.5072], ["Y", 0.7634, 0.073, 0.3405], ["Y", 0.7118, 0.1829, 0.5955], ["O", 0.8183, 0.1353, 0.4923], ["O", 0.4445, 0.6732, 0.6926], ["O", 0.6774, 0.3352, 0.6355], ["O", 0.8381, 0.8283, 0.813], ["O", 0.2819, 0.154, 0.3057], ["Y", 0.4657, 0.2083, 0.6492], ["Si", 0.9441, 0.5534, 0.7845], ["Y", 0.1424, 0.4198, 0.8131], ["O", 0.3095, 0.6366, 0.3731], ["O", 0.2563, 0.6883, 0.6304], ["O", 0.3247, 0.5979, 0.8396], ["O", 0.9712, 0.3372, 0.5471], ["Y", 0.845, 0.7098, 0.5138], ["O", 0.9498, 0.7436, 0.2246], ["Si", 0.8984, 0.6306, 0.2674], ["O", 0.02, 0.5217, 0.6685], ["O", 0.1937, 0.373, 0.3772], ["O", 0.9055, 0.2822, 0.8337], ["O", 0.2813, 0.8835, 0.3427], ["O", 0.7931, 0.8529, 0.9039], ["O", 0.7956, 0.0244, 0.8401], ["O", 0.8964, 0.5431, 0.8393], ["O", 0.2306, 0.4412, 0.7407], ["O", 0.6649, 0.1962, 0.3621], ["Si", 0.3967, 0.3603, 0.4473], ["Si", 0.2631, 0.3113, 0.628], ["O", 0.2782, 0.8652, 0.4318], ["O", 0.3393, 0.2658, 0.7726], ["Si", 0.8367, 0.9156, 0.4266], ["O", 0.9101, 0.8371, 0.5855], ["O", 0.0138, 0.7147, 0.4845], ["O", 0.4979, 0.5238, 0.8096], ["Y", 0.476, 0.4841, 0.5623], ["Y", 0.8049, 0.4633, 0.6909], ["O", 0.407, 0.8372, 0.5308], ["O", 0.7869, 0.1203, 0.7556], ["O", 0.459, 0.3438, 0.398], ["O", 0.2939, 0.4537, 0.6059], ["Y", 0.1185, 0.0346, 0.5866], ["Si", 0.756, 0.8682, 0.8484], ["O", 0.2103, 0.8249, 0.7024], ["O", 0.6676, 0.7562, 0.6372], ["O", 0.6555, 0.9778, 0.5723], ["O", 0.6038, 0.35, 0.892], ["O", 0.7273, 0.9498, 0.4038], ["Si", 0.8408, 0.6883, 0.3657], ["Y", 0.6406, 0.9438, 0.497], ["O", 0.1605, 0.0036, 0.391], ["O", 0.2102, 0.0392, 0.6618], ["O", 0.8414, 0.696, 0.3074], ["O", 0.6883, 0.5714, 0.3821], ["O", 0.0533, 0.3273, 0.4612], ["O", 0.6306, 0.2907, 0.444], ["Si", 0.8791, 0.1493, 0.8035], ["O", 0.6083, 0.2484, 0.539], ["O", 0.3409, 0.3263, 0.6778], ["O", 0.3875, 0.0874, 0.7272], ["Y", 0.9897, 0.5179, 0.4896], ["O", 0.9067, 0.014, 0.7061], ["O", 0.9272, 0.0323, 0.3083], ["O", 0.4246, 0.1006, 0.3897], ["O", 0.4525, 0.5252, 0.3471], ["O", 0.0281, 0.4756, 0.4022], ["O", 0.5119, 0.4097, 0.2272], ["O", 0.0575, 0.1595, 0.5221], ["O", 0.7819, 0.843, 0.4779], ["O", 0.9562, 0.6646, 0.3852], ["O", 0.2499, 0.2282, 0.4555], ["O", 0.5653, 0.0328, 0.441], ["Y", 0.4445, 0.4891, 0.7329], ["Y", 0.1152, 0.6529, 0.3535], ["O", 0.5039, 0.0544, 0.6269], ["O", 0.5912, 0.7774, 0.844], ["O", 0.4851, 0.5426, 0.8952], ["O", 0.8619, 0.8291, 0.3871], ["Si", 0.3743, 0.6967, 0.5015], ["O", 0.582, 0.2244, 0.2524], ["Y", 0.7443, 0.3353, 0.8364], ["Y", 0.4715, 0.0929, 0.3102], ["Si", 0.608, 0.7657, 0.6903], ["O", 0.3799, 0.4922, 0.4387], ["Y", 0.083, 0.7354, 0.6291], ["O", 0.014, 0.604, 0.2872], ["O", 0.3395, 0.2577, 0.5906], ["Si", 0.2715, 0.9607, 0.3909], ["O", 0.6633, 0.698, 0.7275], ["Si", 0.5485, 0.4597, 0.3585], ["O", 0.1989, 0.9016, 0.5818], ["O", 0.0315, 0.1886, 0.7876], ["Si", 0.4725, 0.622, 0.846], ["O", 0.7721, 0.4919, 0.4985], ["Y", 0.4574, 0.8504, 0.3907], ["O", 0.926, 0.6519, 0.7474], ["O", 0.1194, 0.9791, 0.7462], ["Y", 0.1135, 0.1344, 0.3527], ["Y", 0.8912, 0.8194, 0.7431], ["Si", 0.048, 0.3479, 0.4034], ["Y", 0.427, 0.3382, 0.8514], ["Y", 0.1297, 0.1768, 0.7213], ["O", 0.4374, 0.6266, 0.5344], ["O", 0.7692, 0.4895, 0.2483], ["Y", 0.2201, 0.6278, 0.7108], ["O", 0.8525, 0.675, 0.657], ["Si", 0.3383, 0.5164, 0.3841], ["O", 0.9917, 0.051, 0.436], ["O", 0.6926, 0.6069, 0.5757], ["Si", 0.1111, 0.1019, 0.4769], ["Y", 0.2136, 0.8416, 0.5094], ["Y", 0.4642, 0.8605, 0.6095], ["O", 0.5514, 0.9541, 0.3224], ["O", 0.0937, 0.57, 0.7783], ["O", 0.8256, 0.4028, 0.7634], ["O", 0.2135, 0.6227, 0.4935], ["O", 0.5591, 0.3475, 0.7206], ["O", 0.5001, 0.3865, 0.4928], ["O", 0.5705, 0.3845, 0.3141], ["O", 0.1065, 0.2036, 0.6352], ["O", 0.955, 0.2164, 0.3727], ["Si", 0.7944, 0.0644, 0.7017], ["Si", 0.2283, 0.9718, 0.711], ["Si", 0.6137, 0.3764, 0.2582], ["O", 0.8174, 0.1723, 0.6615], ["O", 0.139, 0.9976, 0.5049], ["O", 0.5275, 0.2345, 0.8082], ["Si", 0.6337, 0.3486, 0.4968], ["O", 0.0312, 0.601, 0.5674], ["O", 0.6451, 0.9226, 0.6939], ["O", 0.2196, 0.2988, 0.863], ["Si", 0.4575, 0.2311, 0.7578], ["H", 0.0065, 0.7352, 0.201], ["H", 0.9073, 0.9488, 0.2927], ["H", 0.311, 0.2167, 0.2793], ["H", 0.5468, 0.4538, 0.197], ["H", 0.1493, 0.2103, 0.853], ["H", 0.6393, 0.4096, 0.9191], ["H", 0.8528, 0.8164, 0.9048], ["H", 0.4709, 0.5698, 0.9263]]}, "structure_after_r2scan": {"lattice_angstrom": [[11.424, 0.0, 0.0], [-5.712, 9.894, 0.0], [0.0, 0.0, 27.984]], "sites_fractional": [["W", 0.2399, 0.7074, 0.0584], ["Se", 0.9055, 0.3736, 0.9985], ["Se", 0.9062, 0.3736, 0.118], ["W", 0.4066, 0.0409, 0.0586], ["Se", 0.0729, 0.7076, 0.999], ["Se", 0.0729, 0.7064, 0.1182], ["W", 0.2383, 0.2065, 0.0583], ["Se", 0.9081, 0.8745, 0.9997], ["Se", 0.9061, 0.8746, 0.1184], ["W", 0.4063, 0.5409, 0.0581], ["Se", 0.072, 0.2066, 0.9983], ["Se", 0.0727, 0.2077, 0.118], ["W", 0.5731, 0.874, 0.0586], ["Se", 0.2394, 0.541, 0.9984], ["Se", 0.2395, 0.5401, 0.1178], ["W", 0.5726, 0.3732, 0.0583], ["Se", 0.2393, 0.0399, 0.9989], ["Se", 0.2402, 0.0415, 0.1184], ["W", 0.7396, 0.7076, 0.0587], ["Se", 0.4054, 0.3726, 0.9987], ["Se", 0.4052, 0.3737, 0.1174], ["W", 0.9061, 0.041, 0.0585], ["Se", 0.574, 0.7085, 0.9989], ["Se", 0.5724, 0.7067, 0.1183], ["W", 0.7391, 0.2069, 0.0585], ["Se", 0.4067, 0.8742, 0.9988], ["Se", 0.4063, 0.874, 0.1182], ["W", 0.9059, 0.5402, 0.0585], ["Se", 0.5728, 0.2065, 0.9986], ["Se", 0.5731, 0.2077, 0.1184], ["W", 0.0735, 0.8741, 0.0591], ["Se", 0.7397, 0.5413, 0.9989], ["Se", 0.7386, 0.5396, 0.118], ["W", 0.0726, 0.3736, 0.0581], ["Se", 0.7394, 0.0402, 0.9986], ["Se", 0.7395, 0.0408, 0.1183], ["Si", 0.7607, 0.7161, 0.6182], ["Y", 0.097, 0.515, 0.5873], ["Si", 0.5804, 0.1407, 0.4131], ["O", 0.4544, 0.7383, 0.4609], ["Si", 0.9558, 0.2305, 0.5047], ["Y", 0.7524, 0.0382, 0.3417], ["Y", 0.6944, 0.1821, 0.599], ["O", 0.8099, 0.1181, 0.4903], ["O", 0.4181, 0.6646, 0.69], ["O", 0.6498, 0.3343, 0.6349], ["O", 0.8091, 0.8126, 0.8138], ["O", 0.2689, 0.1138, 0.3068], ["Y", 0.4402, 0.2031, 0.6506], ["Si", 0.9236, 0.5479, 0.7827], ["Y", 0.116, 0.4116, 0.8115], ["O", 0.3054, 0.6154, 0.3723], ["O", 0.2373, 0.6978, 0.6271], ["O", 0.3013, 0.5937, 0.834], ["O", 0.9554, 0.3387, 0.5415], ["Y", 0.8603, 0.7003, 0.5218], ["O", 0.8993, 0.7109, 0.2229], ["Si", 0.892, 0.6181, 0.2683], ["O", 0.9985, 0.5235, 0.66], ["O", 0.192, 0.3479, 0.3754], ["O", 0.877, 0.2724, 0.8342], ["O", 0.2746, 0.8591, 0.3486], ["O", 0.7674, 0.8302, 0.9055], ["O", 0.7826, 0.0157, 0.845], ["O", 0.8812, 0.5396, 0.838], ["O", 0.2037, 0.4283, 0.7389], ["O", 0.6619, 0.1734, 0.3631], ["Si", 0.3862, 0.3397, 0.4486], ["Si", 0.2374, 0.3116, 0.627], ["O", 0.278, 0.8512, 0.439], ["O", 0.3162, 0.2629, 0.7728], ["Si", 0.829, 0.8871, 0.4313], ["O", 0.8951, 0.8365, 0.5909], ["O", 0.0106, 0.7133, 0.4744], ["O", 0.4804, 0.5211, 0.8108], ["Y", 0.4629, 0.4779, 0.5636], ["Y", 0.7862, 0.4597, 0.6891], ["O", 0.3911, 0.8319, 0.534], ["O", 0.7527, 0.0971, 0.7599], ["O", 0.4462, 0.3185, 0.3994], ["O", 0.26, 0.4475, 0.6021], ["Y", 0.0987, 0.0355, 0.5891], ["Si", 0.733, 0.856, 0.8508], ["O", 0.1909, 0.8195, 0.7059], ["O", 0.6419, 0.746, 0.6368], ["O", 0.6425, 0.9777, 0.5749], ["O", 0.5899, 0.367, 0.8903], ["O", 0.7185, 0.913, 0.4042], ["Si", 0.8373, 0.6572, 0.3703], ["Y", 0.6355, 0.9271, 0.502], ["O", 0.1554, 0.9811, 0.3949], ["O", 0.1817, 0.0292, 0.6659], ["O", 0.8498, 0.6857, 0.3126], ["O", 0.6833, 0.5365, 0.3816], ["O", 0.039, 0.3156, 0.4561], ["O", 0.6303, 0.2761, 0.4437], ["Si", 0.8531, 0.1373, 0.8062], ["O", 0.6062, 0.2463, 0.5387], ["O", 0.3235, 0.3314, 0.6754], ["O", 0.3644, 0.0824, 0.7294], ["Y", 0.9741, 0.5221, 0.4625], ["O", 0.8807, 0.006, 0.7072], ["O", 0.9114, 0.986, 0.3127], ["O", 0.4216, 0.0789, 0.3923], ["O", 0.4513, 0.5055, 0.348], ["O", 0.0293, 0.4531, 0.3899], ["O", 0.5295, 0.388, 0.2224], ["O", 0.0488, 0.1606, 0.5211], ["O", 0.7788, 0.8276, 0.4843], ["O", 0.9469, 0.6168, 0.3861], ["O", 0.2409, 0.2072, 0.4587], ["O", 0.5679, 0.0153, 0.4423], ["Y", 0.4203, 0.4825, 0.734], ["Y", 0.1194, 0.6374, 0.3453], ["O", 0.4887, 0.0548, 0.6292], ["O", 0.5677, 0.7722, 0.846], ["O", 0.4442, 0.5359, 0.8964], ["O", 0.8589, 0.7907, 0.3973], ["Si", 0.3584, 0.689, 0.5076], ["O", 0.5775, 0.1974, 0.2544], ["Y", 0.7221, 0.3341, 0.8361], ["Y", 0.4648, 0.0683, 0.3123], ["Si", 0.5817, 0.7564, 0.6898], ["O", 0.3704, 0.4722, 0.439], ["Y", 0.0676, 0.7517, 0.6342], ["O", 0.03, 0.6191, 0.2787], ["O", 0.3161, 0.2555, 0.5904], ["Si", 0.2673, 0.9398, 0.3968], ["O", 0.6361, 0.6908, 0.7279], ["Si", 0.5389, 0.4306, 0.3594], ["O", 0.1935, 0.9158, 0.5861], ["O", 0.0051, 0.1818, 0.7877], ["Si", 0.4471, 0.6173, 0.8453], ["O", 0.7704, 0.4867, 0.4934], ["Y", 0.4487, 0.8299, 0.3953], ["O", 0.9081, 0.6484, 0.7461], ["O", 0.0948, 0.9718, 0.75], ["Y", 0.1021, 0.1002, 0.3532], ["Y", 0.8656, 0.8112, 0.744], ["Si", 0.0439, 0.3233, 0.3979], ["Y", 0.4028, 0.3346, 0.8521], ["Y", 0.1061, 0.1704, 0.7218], ["O", 0.4328, 0.6309, 0.5412], ["O", 0.771, 0.4627, 0.2613], ["Y", 0.1909, 0.6104, 0.7059], ["O", 0.8281, 0.6715, 0.6603], ["Si", 0.3333, 0.4945, 0.3836], ["O", 0.9812, 0.0308, 0.4361], ["O", 0.6814, 0.601, 0.5767], ["Si", 0.0947, 0.0876, 0.4791], ["Y", 0.1929, 0.8281, 0.5175], ["Y", 0.4515, 0.8608, 0.6136], ["O", 0.5402, 0.9274, 0.3253], ["O", 0.0689, 0.5572, 0.7738], ["O", 0.8007, 0.3986, 0.7623], ["O", 0.1927, 0.6039, 0.5047], ["O", 0.5343, 0.3422, 0.7212], ["O", 0.4954, 0.3749, 0.4927], ["O", 0.5497, 0.3501, 0.3145], ["O", 0.085, 0.1951, 0.6368], ["O", 0.9509, 0.1896, 0.3685], ["Si", 0.7672, 0.0549, 0.7045], ["Si", 0.2048, 0.9648, 0.7154], ["Si", 0.6126, 0.35, 0.2609], ["O", 0.7905, 0.1695, 0.667], ["O", 0.1066, 0.976, 0.5091], ["O", 0.504, 0.2314, 0.8095], ["Si", 0.6313, 0.3421, 0.4953], ["O", 0.0121, 0.6476, 0.5643], ["O", 0.619, 0.9138, 0.6925], ["O", 0.1966, 0.3001, 0.8637], ["Si", 0.4347, 0.2274, 0.759], ["H", 0.9643, 0.724, 0.1986], ["H", 0.8887, 0.899, 0.2994], ["H", 0.2922, 0.1701, 0.2786], ["H", 0.571, 0.4789, 0.2104], ["H", 0.1239, 0.2091, 0.8577], ["H", 0.6289, 0.4377, 0.914], ["H", 0.8232, 0.7891, 0.9051], ["H", 0.3829, 0.532, 0.9208]]}, "definitions": "The barrier for holes is the channel's valence edge less the insulator's, and that for electrons is the insulator's conduction edge less the channel's. By our own rule, the glass's valence edge passes over one filled level for every 20 anions, which in oxides usually puts it 0.2 to 0.7 eV under the highest, and with nitrogen can put it further. Its conduction edge passes over up to as many empty levels that are spread over fewer than ten atoms.", "run_times": ["r²SCAN and HSE06 on the channel in our DFT code, 2 runs (3 to 12 atoms): 24 to 45 s each on 16 vCPUs (AMD EPYC, Intel Xeon).", "melt, quench and vibrations of the glass with PET-MAD, 6 runs (110 atoms): 1,613 to 2,934 s each on 4 vCPUs (AMD EPYC).", "r²SCAN relaxation of the glass in our DFT code, 6 runs (110 atoms): 93 to 789 s each on 16 vCPUs (AMD EPYC, Intel Xeon).", "levels of the glass in our DFT code, once with HSE06 and twice with dielectric-dependent PBE0, 6 runs (110 atoms): 239 to 396 s each on 16 vCPUs (AMD EPYC, Intel Xeon).", "melt and quench of the film with PET-MAD, 16 runs (144 atoms): 1,553 to 2,821 s each on 4 vCPUs (AMD EPYC).", "relaxation of the sheet on the film with PET-MAD and D3, 16 runs (180 atoms): 412 to 850 s each on 4 vCPUs (AMD EPYC).", "r²SCAN+rVV10 relaxation of the stack in our DFT code, 16 runs (180 atoms): 55 to 160 s each on 16 vCPUs (AMD EPYC, Intel Xeon)."]}